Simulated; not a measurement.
{"formula": "Ru2O5", "space_group": "C2/m", "property": "lattice thermal conductivity", "of": {"temperature_K": 600}, "method": {"name": "the phonons' Boltzmann equation with three-phonon, four-phonon and isotope scattering but none by spins, and wave-like tunnelling between branches, on forces from r²SCAN", "program": "The DFT code, phono3py 4.13 and FourPhonon 1.3, with our own scripts for the force constants", "known_error": "In our test of r²SCAN near 300 K on 44 crystals that are bonded in three dimensions, it lay typically 13% above single crystals' measured values and 50% above polycrystals', and one in ten was off by a factor of 2. None of those was a metal or a magnet, or held hydrogen."}, "notes": ["The conductivity is a mean over directions, for the perfect lattice as it is at 0 K, whether or not that survives to this temperature.", "The force constants were fitted to the forces in 206 randomly displaced supercells, with Born charges found by perturbation theory with PBEsol+U, on the crystal as relaxed in that, with a U of 3.5 eV on Ru.", "The forces are those of the antiferromagnetic state that was calculated, at 0 K. Heat that the spins carry is left out, and so is their scattering of phonons. That scattering would lower the lattice's part, above all where the spins are disordered. In our test at 300 K, MnF₂, MnO and MnTe, and NiO and Fe₂O₃ with a U, came out at 0.7 to 1.4 times their measured conductivities, but Cr₂O₃ at 3.4 times.", "The strongest bonds set the cubic forces' share, which says little of a loosely held atom.", "The carriers' medians are weighted by the heat that each mode carries, and that of the free path needn't be the product of the other two. These medians follow whichever modes still carry the heat, so more scattering can raise them.", "Branches are counted from the lowest at each wavevector.", "The phonons' mesh has 1,890 wavevectors, and a listed mode's share of the heat is that of all its equivalent wavevectors together. The modes nearest Γ also stand for the longer waves that the mesh misses, so their shares, and those of the lowest frequencies, depend on the mesh.", "Tunnelling between branches is in the conductivity, and is left out of the shares of the heat and of the medians.", "An element's sites are numbered in the order in which the structure lists them.", "The heat capacity and the diffusivity too are the vibrations' alone.", "Wavevectors q are in the reciprocal axes of the conventional cell.", "The remaining notes are on the crystal's structure and ground state.", "r²SCAN can choose the wrong magnetic order, or give one to a crystal that really has none."], "caution": "The crystal's structure or ground state is in some doubt; see the notes after the results.", "values": {"conductivity_W_per_m_K": 14, "conductivity_by_axis_W_per_m_K": {"a": 12, "b": 16, "c": 16}, "principal_conductivities_W_per_m_K": [9.4, 16, 16], "isotopically_pure_conductivity_W_per_m_K": 14, "conductivity_in_100_nm_grains_W_per_m_K": 8.7, "conductivity_by_axis_within_one_100_nm_grain_W_per_m_K": {"a": 6.6, "b": 11, "c": 10}, "frequency_below_which_heat_is_carried_in_100_nm_grains_cm-1": {"50%": 100, "90%": 254}, "percent_of_heat_by_the_lowest_three_branches_in_100_nm_grains": 75, "lattice_thermal_diffusivity_mm2_per_s": 4.6, "isochoric_heat_capacity_MJ_per_m3_K": 3.04, "heat_carriers": {"median_free_path_nm": 41, "median_speed_km_per_s": 3.1, "median_lifetime_ps": 10, "percent_of_heat_capacity_that_carries_half_the_heat": 1.4}, "frequency_below_which_heat_is_carried_cm-1": {"50%": 75, "90%": 216}, "percent_of_heat_by_frequency_cm-1": {"0 to 50": 28, "50 to 100": 37, "100 to 150": 16, "150 to 200": 7, "200 to 250": 5, "250 to 300": 2, "over 300": 5}, "percent_of_heat_by_branch": {"1": 32, "2": 30, "3": 22, "4": 5, "5": 3, "6": 1, "7 to 21": 7}, "modes_that_carry_the_most_heat": [{"branch": 1, "at": "q = (1/7, 0, 0)", "equivalent_wavevectors": 2, "frequency_cm-1": 18, "speed_km_per_s": 3.1, "lifetime_ps": 330, "percent_of_heat": 2.2}, {"branch": 2, "at": "q = (0, 1/15, 0)", "equivalent_wavevectors": 2, "frequency_cm-1": 18, "speed_km_per_s": 3.1, "lifetime_ps": 290, "percent_of_heat": 1.8}, {"branch": 1, "at": "q = (1/7, 1/15, 0)", "equivalent_wavevectors": 4, "frequency_cm-1": 24, "speed_km_per_s": 3.1, "lifetime_ps": 150, "percent_of_heat": 1.7}, {"branch": 3, "at": "q = (1/7, 0, 0)", "equivalent_wavevectors": 2, "frequency_cm-1": 29, "speed_km_per_s": 4.9, "lifetime_ps": 98, "percent_of_heat": 1.7}, {"branch": 1, "at": "q = (0, 1/15, 0)", "equivalent_wavevectors": 2, "frequency_cm-1": 16, "speed_km_per_s": 2.7, "lifetime_ps": 330, "percent_of_heat": 1.6}, {"branch": 1, "at": "q = (1/7, 0, −1/9)", "equivalent_wavevectors": 2, "frequency_cm-1": 17, "speed_km_per_s": 2.7, "lifetime_ps": 290, "percent_of_heat": 1.4}, {"branch": 2, "at": "q = (1/7, 0, 0)", "equivalent_wavevectors": 2, "frequency_cm-1": 19, "speed_km_per_s": 2.9, "lifetime_ps": 240, "percent_of_heat": 1.4}, {"branch": 3, "at": "q = (1/7, 0, −1/9)", "equivalent_wavevectors": 2, "frequency_cm-1": 51, "speed_km_per_s": 8.2, "lifetime_ps": 30, "percent_of_heat": 1.4}], "heat_capacity_weighted_anharmonic_linewidth_percent_of_frequency": 2.1, "cubic_forces_at_classical_thermal_displacements_percent_of_harmonic": 21, "four_phonon_percent_of_heat_carrying_phonons_scattering": 10, "tunnelling_percent_of_conductivity": 2}, "structure": {"cell": {"a": 9.386, "b": 3.858, "c": 6.118, "beta": 128.14}, "sites": [["Ru", "4i", 0.087, 0, 0.8009], ["O", "2a", 0, 0, 0], ["O", "4i", 0.141, 0, 0.5435], ["O", "4i", 0.3558, 0, 0.1358]], "relaxed_in": "r²SCAN", "starting_structure": "a calculated one from the Open Quantum Materials Database"}, "ground_state": {"method": "r²SCAN", "program": "dft", "energy_above_hull_meV_per_atom": 91, "magnetic_order": "antiferromagnetic"}, "notes_on_the_results": {"notes": ["The direction of the lowest principal value lies 1° from the normal to b and c.", "The conductivity would be 11% higher without four-phonon scattering, and 1% lower in the relaxation-time approximation.", "Our own correction for the longest sound waves, which phono3py's mesh samples poorly, gives 10% of the conductivity.", "The grains' walls are taken to scatter every phonon. The conductivity in grains includes 0.32 W/(m K) of tunnelling, which was calculated again with the walls' scattering added to the modes' widths. The values by axis within one grain include tunnelling.", "By the fitted force constants, the lowest optical mode at Γ is 148 cm⁻¹, moving the atoms mostly along b, with 98% of its kinetic energy on Ru; and the lowest mode of the waves that double the cell, at q = (0, 0, 1/2), is 47 cm⁻¹, moving the atoms mostly along a, with 65% of its kinetic energy on Ru and 35% on O (17% on O3 and 14% on O1). A mode can be low because its atoms are heavy, so these shares needn't show which atom is held most loosely.", "A separate calculation of its harmonic spectrum, by frozen waves, found no imaginary mode at its own wavevectors.", "The remaining notes are on the crystal's structure and ground state.", "The crystal's relaxation began in space group P-1 with 7 atoms in the primitive cell, and ended within 0.03 Å of the higher symmetry of space group C2/m.", "The crystal lies 91 meV per atom above another structure of this formula, one from Alexandria in space group C2/c.", "Without a U, the gap in r²SCAN of a compound with moments on an open d shell can be several times too narrow.", "The ground state leaves out spin–orbit coupling, which is strong on Ru, and can change or remove the moments, and with them the order and any gap."]}, "run_times": {"this_property": ["Drawing of randomly displaced supercells: 1 s on 4 vCPUs (Intel Xeon).", "r²SCAN single point, 210 runs (spin-polarised): from 14 s (21 atoms, 4×4×4 k-mesh) to 77 s (35 atoms, 63 k-points) on 16 vCPUs, summing to 1.8 h.", "PBEsol+U single point, 3 runs (7 atoms, spin-polarised): from 7 s (96 k-points) to 20 s (480 k-points) on 4 vCPUs (AMD EPYC), summing to 45 s.", "PBEsol+U relaxation (7 atoms, 240 k-points, spin-polarised, 6 steps): 10 s on 16 vCPUs (AMD EPYC).", "PBEsol+U single point with band energies (7 atoms, 400 k-points, bands at 388 k-points, spin-polarised): 18 s on 16 vCPUs (AMD EPYC).", "PBEsol+U single point with band energies, 2 runs (7 atoms, 400 k-points, spin-polarised): 20 s (bands at 30 k-points) and 24 s (bands at 45 k-points) on 4 vCPUs (AMD EPYC).", "PBEsol+U DFPT permittivity and Born charges with their ground state (7 atoms, 240 k-points, further k-points of its own for the field's response, spin-polarised): 47 s on 16 vCPUs (AMD EPYC).", "phono3py and FourPhonon, phonon Boltzmann transport with three-phonon scattering and randomly sampled four-phonon processes, after a fit of force constants to given forces (7 atoms, 1,890 three-phonon q-points): 8.4 min on 16 vCPUs (AMD EPYC).", "Together these used 32 vCPU-hours."]}}